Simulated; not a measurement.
{"formula": "HoPdIn", "space_group": "P-62m", "property": "plasma frequency and Fermi velocity", "method": {"name": "r²SCAN", "program": "Our DFT code and BoltzTraP2 26.3.1", "known_error": "In our tests on 28 metals, its plasma frequencies missed the measured ones by 13% in the median and were mostly too high, most of all in the magnets Fe and FeSn, at 1.7 and 2.6 times the measured."}, "notes": ["BoltzTraP2 interpolated the bands from 594 irreducible k-points. The sums over the Fermi surface are at 300 K, without spin–orbit coupling. The plasma frequency is Drude's, unscreened. All electrons are taken to have one mean free path λ, which isn't calculated. Correlations that make electrons heavier are left out.", "The remaining notes are on the crystal's structure and ground state.", "Ho is calculated as trivalent, with its 4f electrons held in the core, so their moment and levels are left out. Its PAW file is pslibrary's, regenerated with an added f projector that was set by agreement with VASP."], "caution": "The crystal's structure or ground state is in some doubt; see the notes after the results.", "values": {"plasma_frequency_eV": 3.75, "rms_fermi_velocity_1e5_m_per_s": 3.76, "resistivity_times_mean_free_path_1e-16_ohm_m2": 16.2, "lowest_plasma_frequency_eV": 2.89, "highest_plasma_frequency_eV": 5.05, "resistivity_times_mean_free_path_along_best_axis_1e-16_ohm_m2": 9.56, "resistivity_times_mean_free_path_along_worst_axis_1e-16_ohm_m2": 24.8}, "structure": {"cell": {"a": 7.667, "c": 3.776}, "sites": [["Ho", "3f", 0.4072, 0, 0], ["Pd", "1a", 0, 0, 0], ["Pd", "2d", "1/3", "2/3", 0.5], ["In", "3g", 0.7393, 0, 0.5]], "relaxed_in": "r²SCAN", "starting_structure": "a calculated one from the Materials Project"}, "ground_state": {"method": "r²SCAN", "program": "our DFT code", "energy_above_hull_meV_per_atom": 0, "magnetic_order_without_4f_moments": "none"}, "notes_on_the_results": {"notes": ["The plasma frequency is 2.89 eV in the ab plane and 5.05 along c, with a root mean square of 3.75. On their own k-mesh, these sums have 0.81 states per eV and atom at the Fermi level.", "The resistivity times λ is 24.8 × 10⁻¹⁶ Ω m² in the ab plane and 9.56 along c, with a harmonic mean of 16.2.", "The remaining notes are on the crystal's structure and ground state.", "Learned potentials relaxed some other structures of this formula and put them higher, and DFT didn't calculate them, so one may still be lower."]}, "run_times": {"this_property": ["Our DFT code, r²SCAN single point with band energies, 2 runs (9 atoms, 275 k-points): 28 s (bands at 49 k-points) and 40 s (bands at 108 k-points) on 4 vCPUs (AMD EPYC).", "Our DFT code, r²SCAN single point with band energies, 5 runs (9 atoms, 275 k-points): from 15 s (bands at 247 k-points) to 27 s (bands at 594 k-points) on 16 vCPUs (AMD EPYC), summing to 1.8 min.", "BoltzTraP2, band interpolation and Boltzmann transport, 4 runs (9 atoms, 6 bands): from 5 s (49 irreducible k-points) to 7 s (594 irreducible k-points) on 4 vCPUs (AMD EPYC), summing to 23 s.", "Together these used 35 vCPU-minutes."]}}